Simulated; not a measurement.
{"formula": "RbIrTeO6", "space_group": "P312", "property": "magnetic ground state among collinear orders", "method": {"name": "r²SCAN", "program": "dft", "known_error": "On insulators without a U in our tests, it told rightly whether a magnet has a net moment or is an antiferromagnet in 124 of 135, missed measured ordered moments by 0.4 μB on average, and gave an order to 9 of 22 that really have none. Its competing phases and elements may have used any of our builds. Put on one zero, their energies agreed within 0.13 meV per atom in nine of ten, but about one magnetic run in fifty ended in another state."}, "notes": ["The moments are spins alone, and a site's is that within a sphere whose radius is about 0.4 of its atom's shortest bond. That holds only a third to three quarters of a 4d or 5d ion's spin.", "The values with spin–orbit coupling rest on a further run, with no atom moved and the spins started along c. All the others leave it out.", "The ground state's two gaps alone don't show whether spin–orbit coupling has inverted the bands.", "With spin–orbit coupling a gap in r²SCAN is usually too narrow, unless the bands are inverted, so it needn't be nearer the real one than the gap without.", "The magnetic orders were compared without spin–orbit coupling, which is strong on Ir, and can change which is lowest."], "caution": "Some of these results are doubtful; see the notes after them.", "structure": {"cell": {"a": 5.235, "c": 6.347}, "sites": [["Rb", "1a", 0, 0, 0], ["Ir", "1d", "1/3", "2/3", 0.5], ["Te", "1f", "2/3", "1/3", 0.5], ["O", "6l", -0.0015, 0.3856, 0.6727]], "relaxed_in": "r²SCAN", "starting_structure": "a calculated one from the Alexandria database"}, "values": {"magnetic_order": "antiferromagnetic", "kind_of_order_is_decided_in_this_method": false, "net_moment_μB_per_formula_unit": 0.0, "site_moments_μB": {"Ir": [0.83, -0.83], "O": [0.12, -0.12]}, "with_spin_orbit": {"sizes_of_spin_moments_μB": {"Ir": 0.8}}, "without_it_on_the_same_k_points": {"sizes_of_spin_moments_μB": {"Ir": 0.83}}, "list_of_orders": [{"order": "the ground state's order (spins opposed in none of the Ir–Ir pairs at 5.23 Å and all at 6.35 Å)", "energy_meV_per_magnetic_atom": -0.5}, {"order": "spins opposed in none of the Ir–Ir pairs at 5.23 Å and half at 6.35 Å", "energy_meV_per_magnetic_atom": -0.2}, {"order": "parallel spins", "energy_meV_per_magnetic_atom": 0}, {"order": "spins opposed in 1/3 of the Ir–Ir pairs at 5.23 Å and all at 6.35 Å", "energy_meV_per_magnetic_atom": 3.0}]}, "ground_state": {"method": "r²SCAN", "program": "dft", "energy_above_hull_meV_per_atom": 19}, "notes_on_the_results": {"notes": ["By their coarse meshes of k-points, the list's energies can be several meV off.", "The magnetic order is undecided, since the lowest states are too close to rank with confidence. One of them has a net moment of 2.0 μB per formula unit, and the values are for another. Spins are parallel out to 5.23 Å, and opposed in all of the Ir–Ir pairs at 6.35 Å and in all at 8.23 Å. The spins form alternating (001) layers, 6.3 Å apart.", "This is the lowest state found from seven collinear starts. The list's distances and energies, per Ir, are from rougher runs with fewer k-points, on the structure relaxed from parallel spins. With the full k-points, and relaxed only where that promised a gain, this state lies 0.5 meV per Ir below parallel spins. Relaxing this order promised next to no gain, so its structure is the one to which the parallel start relaxed. In the rougher runs, an opposed order at +3.0 meV per Ir has a gap in r²SCAN that is 0.11 eV wider than parallel spins'. The list leaves out further states, from +6.4 up.", "Without a U, the gap in r²SCAN of a compound with moments on an open d shell can be several times too narrow.", "By the formula's charges, its Ir has four 5d electrons, and in an octahedron spin–orbit coupling usually leaves such an ion with no moment (J = 0). So the real crystal may well have no moments on Ir, and no order of them. In our tests K₂OsBr₆ and Ba₂YIrO₆ kept their moments even with the coupling, though both are really non-magnetic (Warzanowski et al., doi:10.1103/PhysRevB.108.125120, 2023; and Hammerath et al., arXiv:1707.06027, 2017)."]}}